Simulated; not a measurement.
{"formula": "Cs4InSbCl12", "space_group": "P4/mmm", "property": "refractive index and optical absorption", "method": {"name": "r²SCAN+rVV10 by independent particles, moved to HSE06's gap, without excitons, local fields, phonons or spin–orbit coupling", "program": "dft", "known_error": "In our tests on 54 crystals with direct gaps over 1.2 eV, it missed the refractive index measured below the gap by 3% on average, while Abbe numbers were about a quarter too high, and absorption near the edge was often only half the measured."}, "notes": ["If p, d or f levels of Sb form a band edge, spin–orbit coupling mixes them, which can brighten a weak or forbidden transition, though not one that parity forbids, and can shrink the spread between polarisations.", "The onsets share the error of HSE06's gap. In our tests on 31 oxides and halides of Zn, Cd, Ga, In, Ge, Sn or Sb, HSE06's gap was nearly always narrower than the measured one, by 0.55 eV on average.", "The remaining notes are on the crystal's structure and ground state.", "The gap of a halide in r²SCAN+rVV10 is typically 25 to 35% too narrow, by our tests."], "structure": {"cell": {"a": 7.31, "c": 10.177}, "sites": [["Cs", "4i", 0, 0.5, 0.2302], ["In", "1a", 0, 0, 0], ["Sb", "1d", 0.5, 0.5, 0.5], ["Cl", "2g", 0, 0, 0.2505], ["Cl", "2h", 0.5, 0.5, 0.2651], ["Cl", "4j", 0.2445, 0.2445, 0], ["Cl", "4k", 0.268, 0.268, 0.5]], "relaxed_in": "r²SCAN+rVV10", "starting_structure": "a calculated one from the Materials Project"}, "values": {"refractive_index_at_long_wavelengths": 1.78, "electronic_permittivity": 3.17, "refractive_index_at_589_nm": 1.85, "refractive_index_at_589_nm_by_polarisation": {"across c": 1.84, "along c": 1.86}, "birefringence_at_long_wavelengths": 0.013, "birefringence_at_589_nm": 0.023, "abbe_number": null, "onset_of_direct_absorption_at_1_per_μm_eV": 2.41, "onset_above_band_gap_eV": 0.28, "onset_of_direct_absorption_at_10_per_μm_eV": 6.04, "direct_absorption_at_589_nm_per_μm": 0, "efficiency_of_an_ideal_solar_cell_0.5_μm_thick_by_direct_absorption_percent": 11.8}, "ground_state": {"method": "r²SCAN+rVV10", "program": "dft", "energy_above_hull_meV_per_atom": 0, "magnetic_order": "none"}, "notes_on_the_results": {"notes": ["Every transition is moved up by 0.85 eV, which makes the least direct gap 2.13 eV, as in HSE06. That is also its band gap. The calculated cell is nearly 4 copies of a smaller one, whose bands it folds together, so the least direct gap here may be an indirect gap of that smaller cell.", "The transition across r²SCAN+rVV10's least direct gap, at Γ in this cell's folded zone, is forbidden or nearly so: its Kane energy 2|p|²/m is under 0.01 eV. No transition at that point up to 3.0 eV higher has a mean Kane energy of 1 eV.", "Some polarisation reaches 1 per μm at 2.39 eV, and at 2.51 eV all of them do, a spread of 0.11 eV. By axis, it is first reached at 2.39 eV across c and 2.51 eV along c.", "Up to 9 eV, the mean ε₂, smoothed by 0.1 eV, has 5 peaks, of which the lowest in energy and the most prominent are 0.74 at 2.8 eV, 0.47 at 4.4 eV, 0.77 at 6.8 eV and 3.6 at 7.5 eV.", "The mean index rises by 0.0756 from 656 to 486 nm, for an Abbe number of 11.2, which doesn't count, since the crystal absorbs at or near those wavelengths.", "Sunlight (AM1.5G) offers 11.9 mA/cm² above the band gap of 2.13 eV, of which a film 500 nm thick on a mirror, with no reflection at its front, absorbs 7.1. With only the radiative loss of a perfect absorber with that gap, a film's efficiency would be 11.8%."]}, "run_times": {"this_property": ["HSE06 single point (18 atoms, 32 k-points): 26 s on 32 vCPUs (Intel Xeon).", "r²SCAN+rVV10 single point with independent-particle optics (18 atoms, 36 k-points, 18-point k-mesh for the optics, 169 bands, k·p interpolation between the k-points): 97 s on 4 vCPUs (Intel Xeon).", "r²SCAN+rVV10 single point with independent-particle optics (18 atoms, 36 k-points, 1 k-point for the optics, 29 empty bands): 60 s on 4 vCPUs (Intel Xeon).", "Together these used 24 vCPU-minutes."]}}